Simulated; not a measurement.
{"subject": "A step of wet etching: the In–O bond of In(OH)₂(H₂O)–OSi(OH)₃, attacked in water by HF with H₃O⁺, with 3 further water molecules", "context": "The cluster is a free molecule that stands for one site of a silicate of In, with no lattice to hold it. A metal starts with at most four neighbours here, fewer than it has in many solids, and so may react far more easily than its film. Its levels include its uptake of water, which is taken to be fast, so they aren't like for like with a nonmetal's. It can take up only the case's own few waters, which it shares with any second metal, so it may still have too few. The etchant is met in acidified HF. Clusters and etchants are crossed systematically, so this needn't be a workable etch, and one step's rate isn't a film's etch rate.", "cluster_smiles": "O[Si](O)(O)[O:2][In:1]([OH])([OH])<-[OH2]", "etchant_smiles": "[FH:3].[OH3+]", "numbered_atoms": "1 is the centre, 2 leaves it, and 3 or an atom like it attacks. Protons on N, O, S and halogens are free to move, so the names are of the starting forms.", "total_charge": 1, "method": {"search": "A learned potential (OrbMol-v2), with a correction for the solvent that we fitted to DFT, searched at random for the complexes, intermediates and saddles, with protons passing directly or by way of the other molecules. It kept only paths on which the named etchant breaks the named bond, though a water may bind the centre too, and which leave the cluster's other bonds whole. So an attack by another of the molecules, on another bond or on a capping group may be faster. It also left out structures with a further bridge to a metal, which can be much lower. Most of that search ran on a quicker network that we taught to copy the potential, which then refined the lowest. A second search tried more of the waters on each metal, and other ways of sharing them and their protons, at the minima and saddles of the likelier paths, and a third did so again at those that then seemed to decide the barrier. DFT converged those that seemed clearly lower, and ωB97M-V chose among them. B3LYP-D4 binds each of a metal's ligands about 10 kJ/mol more weakly than ωB97M-V. That, and its liking for H₃O⁺, were then allowed for in choosing those forms, the paths and the side wells. All structures are closed shells, so no path by way of radicals, or of the solid's own electrons and holes, was searched.", "structures_and_vibrations": "B3LYP-D4 in PySCF, in a C-PCM continuum of water with SMD's radii (but at least 2 Å for metals), then converged the lowest candidates, followed each saddle downhill to both its ends by relaxations in short steps, and gave the vibrations, by differences of its forces. Its basis is def2-SVP on H to F, and def2-TZVP on heavier atoms without the main groups' f functions, with diffuse functions on N, chalcogens and halogens. Every structure, vibration and energy here is from DFT or beyond. ", "energies": "Final energies are single points by PySCF, in the def2-TZVPD basis with density fitting, in SMD's continuum of water at 25 °C, with SMD18's radii for Br and I and at least 2 Å for each metal. Elements past Kr have def2's scalar-relativistic core potentials, and there is no other relativity, no spin–orbit coupling and no counterpoise correction. The second continuum is C-PCM, with 1.2 times the van der Waals radii (1.32 Å for H, and at least 2.4 Å for metals) and no surface tensions. The values in a vacuum are on the same structures. There most ions with two or more negative charges don't bind their last electrons, which only the basis holds in. CCSD(T) is a composite estimate of its basis limit in a vacuum, with ωB97M-V's solvation energy added: Hartree–Fock in quadruple zeta, MP2's correlation extrapolated from triple and quadruple zeta (both by PySCF), and Psi4's DLPNO-CCSD(T) less its local MP2 in triple zeta, with its normal cut-offs, but for a tight one on pairs and looser ones on triples. The bases are jun-cc-pV(n+d)Z for H, B to F and Al to Cl, cc-pwCVnZ for the d block, and aug-cc-pwCVnZ less its highest diffuse shell for the heavier p block, with core potentials from Cu on. The d block's outer cores and the heavier p block's d shells are correlated, and other cores are frozen. On 14 small reactions of ours, the local approximation was 0.014 eV (0.6% of their mean size) from canonical CCSD(T) on average, and at most 0.04 eV (3%), and bound every complex a little too weakly.", "charges_and_bond_orders": "Charges, Wiberg's bond orders (both in intrinsic atomic orbitals) and frontier levels are ωB97M-V's in SMD. Atoms are numbered by their lines in that point's own structure, and angles are in degrees.", "free_energies": "A free energy adds to each method's energy the zero-point and thermal terms of a rigid rotor and harmonic oscillator, with Grimme's free-rotor entropy for soft modes, at 1 mol/L. Each state is the lowest arrangement that was found for it, with no symmetry number or entropy of conformers, so values are for one bond. Changes of conformer and of hydrogen bonds, the moves of protons away from an intermediate's centre or within the reactants' and products' complexes, and a metal's uptake of water are all taken to be fast.", "barriers_and_rates": "The barrier is the largest rise in free energy along the path, from the separate reactants, their complex, or any intermediate that is reached before that rise's top. B3LYP-D4, with estimated thermal terms, judges which minima off the path are so reached. But where such a minimum seemed deep enough to raise the barrier, and its way in lay within about 30 kJ/mol of that top, ωB97M-V at 25 °C settles it for all methods. Every method's barrier is along the path that is lowest by ωB97M-V, which needn't be its own lowest. Rates are Eyring's, with no tunnelling or recrossing. The continuum is that of pure water at 25 °C at every temperature, which is a rough stand-in for a hot or concentrated bath, and its own entropy is counted in the energy. Bringing molecules together costs a gas's entropy here, so a barrier from the separate reactants probably grows too fast with temperature, by roughly 15 kJ/mol in 100 K, and these rates give no reliable activation energy."}, "known_errors": "These calculations missed their check against measurements, in every method. On 31 measured rates of molecules in water, ωB97M-V's barriers are 13 kJ/mol (17%) off on average, which is over a hundredfold in rate. It orders 49 of 53 clearly different pairs of molecules' rates rightly, but its differences are about as far off as the measured ones are large. Against 19 etch rates of Si, Ge and their compounds, each taken as one site's barrier, it's 27 kJ/mol (30%) off, and orders only 16 of 21 clear pairs rightly, so it doesn't predict selectivities. Its 22 activation energies are 30 kJ/mol (51%) too low on average. No molecule tested an oxidation, fluoride's attack on Si, or any bond of Si or Ge but Si–O, and nothing tested HfO₂, ZrO₂, a low-k film or any III–V compound but AlN. For metals, ωB97M-V's barriers are 15 kJ/mol (29%) too low on average for eight exchanges on dissolved Al and Ga. Against nine etch rates of metals' oxides they are 44 (54%) too low, and order only 8 of 14 clear pairs rightly. In our own tests, three new searches in place of the one, with an earlier and less thorough way of following them up, moved 102 barriers by 4 kJ/mol (6%) on average, 13 of them by over 10, and by at most 26. Converging and vibrating the structures again in a triple-zeta basis on every atom moved 21 smaller cases' barriers by 1.2 kJ/mol (1.4%) on average, and by at most 4. The forces leave out the grid's response. Adding it, on a finer grid, moved 34 structures' free energies by 0.3 kJ/mol on average (0.4% of a typical barrier), and by at most 3.", "separate_reactants": {"about": "The zero of every level is the cluster alone at 1 mol/L, and the etchant together with its waters at 1 mol/L, each in the continuum. That leaves out the coming together of HF and H₃O⁺ from a dilute bath, whose free energy is +21 kJ/mol by ωB97M-V at 1 mol/L, from three waters round each. Its metal has taken up no more water there, so the other levels include any that it then binds.", "cluster": {"centre": "In6", "centre's_charge": 1.67, "centre's_neighbours": [{"atoms": "In6–O5", "group": "O(Si), which leaves", "length_ang": 2.059, "bond_order": 0.5, "charge": -1.08, "hydrogen_bonds_accepted": 0}, {"atoms": "In6–O7", "group": "OH", "length_ang": 2.037, "bond_order": 0.63, "charge": -0.98, "hydrogen_bonds_accepted": 0, "angle_from_the_leaving_atom": 112}, {"atoms": "In6–O8", "group": "OH₂", "length_ang": 2.235, "bond_order": 0.29, "charge": -0.74, "hydrogen_bonds_accepted": 0, "angle_from_the_leaving_atom": 94}, {"atoms": "In6–O9", "group": "OH", "length_ang": 2.036, "bond_order": 0.63, "charge": -0.98, "hydrogen_bonds_accepted": 0, "angle_from_the_leaving_atom": 109}], "highest_filled_eV": -10.8, "lowest_empty_eV": 0.051}, "etchant_with_its_waters": {"molecules": "HF + H₃O⁺ + 3 H₂O", "highest_filled_eV": -12.274, "imaginary_modes_counted_as_real_per_cm": ["30i"]}}, "mechanism": "binding first: the metal takes a new group, beside its waters or in place of one, and the bond breaks afterwards", "lowest_path_found": [{"point": "the reactants' complex", "molecules": "InSiH₁₃O₉²⁺ + F⁻ + 2 H₂O", "free_energy_at_25_C_kJ_per_mol": {"ωB97M-V": -100.7, "PBE0-D3(BJ)": -86.1, "r²SCAN-D4": -100.6, "LC-ωPBE-D3(BJ)": -91.3, "ωB97M-V in C-PCM": -103.1}, "energy_without_thermal_terms_by_ωB97M-V_kJ_per_mol": -191.2, "centre": "In6", "centre's_charge": 1.65, "centre's_neighbours": [{"atoms": "In6–O5", "group": "O(Si), which leaves", "length_ang": 2.091, "bond_order": 0.47, "charge": -1.04, "hydrogen_bonds_accepted": 1}, {"atoms": "In6–O7", "group": "OH₂", "length_ang": 2.22, "bond_order": 0.32, "charge": -0.74, "hydrogen_bonds_accepted": 0, "angle_from_the_leaving_atom": 91}, {"atoms": "In6–O9", "group": "OH₂", "length_ang": 2.245, "bond_order": 0.29, "charge": -0.7, "hydrogen_bonds_accepted": 0, "angle_from_the_leaving_atom": 175}, {"atoms": "In6–O11", "group": "OH₂", "length_ang": 2.22, "bond_order": 0.33, "charge": -0.75, "hydrogen_bonds_accepted": 0, "angle_from_the_leaving_atom": 99}, {"atoms": "In6–O12", "group": "OH₂", "length_ang": 2.227, "bond_order": 0.31, "charge": -0.73, "hydrogen_bonds_accepted": 0, "angle_from_the_leaving_atom": 94}, {"atoms": "In6–O14", "group": "OH₂", "length_ang": 2.2, "bond_order": 0.34, "charge": -0.72, "hydrogen_bonds_accepted": 0, "angle_from_the_leaving_atom": 93}], "imaginary_modes_counted_as_real_per_cm": ["38i"]}, {"point": "saddle 1", "what": "Between the two ends of its descents, In6–F10 forms.", "unstable_mode_per_cm": "98i", "that_mode_mostly_changes": ["In6–F10"], "free_energy_at_25_C_kJ_per_mol": {"ωB97M-V": -81.5, "PBE0-D3(BJ)": -56.9, "r²SCAN-D4": -78.9, "LC-ωPBE-D3(BJ)": -64.9, "ωB97M-V in C-PCM": -89.8}, "energy_without_thermal_terms_by_ωB97M-V_kJ_per_mol": -174.8, "centre": "In6", "centre's_charge": 1.62, "centre's_neighbours": [{"atoms": "In6–O5", "group": "O(Si), which leaves", "length_ang": 2.058, "bond_order": 0.52, "charge": -1.06, "hydrogen_bonds_accepted": 0}, {"atoms": "In6–O7", "group": "OH₂", "length_ang": 2.293, "bond_order": 0.27, "charge": -0.72, "hydrogen_bonds_accepted": 0, "angle_from_the_leaving_atom": 91}, {"atoms": "In6–O9", "group": "OH₂", "length_ang": 2.28, "bond_order": 0.28, "charge": -0.72, "hydrogen_bonds_accepted": 0, "angle_from_the_leaving_atom": 88}, {"atoms": "In6–F10", "group": "F", "length_ang": 2.603, "bond_order": 0.14, "charge": -0.67, "hydrogen_bonds_accepted": 3, "angle_from_the_leaving_atom": 87}, {"atoms": "In6–O11", "group": "OH₂", "length_ang": 2.263, "bond_order": 0.29, "charge": -0.73, "hydrogen_bonds_accepted": 0, "angle_from_the_leaving_atom": 99}, {"atoms": "In6–O12", "group": "OH₂", "length_ang": 2.188, "bond_order": 0.34, "charge": -0.73, "hydrogen_bonds_accepted": 0, "angle_from_the_leaving_atom": 176}, {"atoms": "In6–O14", "group": "OH₂", "length_ang": 2.281, "bond_order": 0.27, "charge": -0.71, "hydrogen_bonds_accepted": 0, "angle_from_the_leaving_atom": 97}]}, {"point": "intermediate 1", "what": "an intermediate with the bond whole, and a new group other than water on the metal", "molecules": "InSiH₁₁O₈F⁺ + 3 H₂O", "free_energy_at_25_C_kJ_per_mol": {"ωB97M-V": -110.6, "PBE0-D3(BJ)": -93.7, "r²SCAN-D4": -107.9, "LC-ωPBE-D3(BJ)": -99.8, "ωB97M-V in C-PCM": -124.4}, "energy_without_thermal_terms_by_ωB97M-V_kJ_per_mol": -200.3, "centre": "In6", "centre's_charge": 1.65, "centre's_neighbours": [{"atoms": "In6–O5", "group": "O(Si), which leaves", "length_ang": 2.132, "bond_order": 0.41, "charge": -1.04, "hydrogen_bonds_accepted": 2}, {"atoms": "In6–O7", "group": "OH₂", "length_ang": 2.245, "bond_order": 0.3, "charge": -0.73, "hydrogen_bonds_accepted": 0, "angle_from_the_leaving_atom": 89}, {"atoms": "In6–O8", "group": "OH₂", "length_ang": 2.235, "bond_order": 0.3, "charge": -0.73, "hydrogen_bonds_accepted": 0, "angle_from_the_leaving_atom": 92}, {"atoms": "In6–O9", "group": "OH₂", "length_ang": 2.237, "bond_order": 0.3, "charge": -0.73, "hydrogen_bonds_accepted": 0, "angle_from_the_leaving_atom": 93}, {"atoms": "In6–F10", "group": "F", "length_ang": 2.048, "bond_order": 0.46, "charge": -0.71, "hydrogen_bonds_accepted": 0, "angle_from_the_leaving_atom": 177}, {"atoms": "In6–O12", "group": "OH₂", "length_ang": 2.234, "bond_order": 0.31, "charge": -0.73, "hydrogen_bonds_accepted": 0, "angle_from_the_leaving_atom": 89}]}, {"point": "saddle 2", "what": "Between the two ends of its descents, H22 moves from O13 to O5 and H24 moves from O7 to O13.", "unstable_mode_per_cm": "831i", "that_mode_mostly_changes": ["O5–H22", "O13–H22", "O7–H24"], "free_energy_at_25_C_kJ_per_mol": {"ωB97M-V": -84.4, "PBE0-D3(BJ)": -74.3, "r²SCAN-D4": -93.1, "LC-ωPBE-D3(BJ)": -77.0, "ωB97M-V in C-PCM": -94.4}, "energy_without_thermal_terms_by_ωB97M-V_kJ_per_mol": -159.4, "centre": "In6", "centre's_charge": 1.63, "centre's_neighbours": [{"atoms": "In6–O5", "group": "O(Si), which leaves", "length_ang": 2.196, "bond_order": 0.35, "charge": -0.98, "hydrogen_bonds_accepted": 1}, {"atoms": "In6–O7", "group": "OH", "length_ang": 2.118, "bond_order": 0.46, "charge": -0.89, "hydrogen_bonds_accepted": 1, "angle_from_the_leaving_atom": 90}, {"atoms": "In6–O8", "group": "OH₂", "length_ang": 2.248, "bond_order": 0.3, "charge": -0.73, "hydrogen_bonds_accepted": 0, "angle_from_the_leaving_atom": 92}, {"atoms": "In6–O9", "group": "OH₂", "length_ang": 2.244, "bond_order": 0.3, "charge": -0.72, "hydrogen_bonds_accepted": 0, "angle_from_the_leaving_atom": 90}, {"atoms": "In6–F10", "group": "F", "length_ang": 2.084, "bond_order": 0.4, "charge": -0.67, "hydrogen_bonds_accepted": 1, "angle_from_the_leaving_atom": 91}, {"atoms": "In6–O12", "group": "OH₂", "length_ang": 2.248, "bond_order": 0.3, "charge": -0.72, "hydrogen_bonds_accepted": 0, "angle_from_the_leaving_atom": 177}], "other_changing_bonds": [{"atoms": "O5–H22", "length_ang": 1.259, "bond_order": 0.36}, {"atoms": "O7–H24", "length_ang": 1.381, "bond_order": 0.28}, {"atoms": "O13–H22", "length_ang": 1.169, "bond_order": 0.46}, {"atoms": "O13–H24", "length_ang": 1.092, "bond_order": 0.55}]}, {"point": "intermediate 2", "what": "an intermediate with the bond whole, and a new group other than water on the metal", "molecules": "InSiH₁₁O₈F⁺ + 3 H₂O", "free_energy_at_25_C_kJ_per_mol": {"ωB97M-V": -90.1, "PBE0-D3(BJ)": -74.9, "r²SCAN-D4": -89.6, "LC-ωPBE-D3(BJ)": -77.8, "ωB97M-V in C-PCM": -101.9}, "energy_without_thermal_terms_by_ωB97M-V_kJ_per_mol": -177.8, "centre": "In6", "centre's_charge": 1.64, "centre's_neighbours": [{"atoms": "In6–O5", "group": "OH(Si), which leaves", "length_ang": 2.294, "bond_order": 0.27, "charge": -0.88, "hydrogen_bonds_accepted": 0}, {"atoms": "In6–O7", "group": "OH", "length_ang": 2.077, "bond_order": 0.53, "charge": -0.94, "hydrogen_bonds_accepted": 1, "angle_from_the_leaving_atom": 89}, {"atoms": "In6–O8", "group": "OH₂", "length_ang": 2.242, "bond_order": 0.3, "charge": -0.73, "hydrogen_bonds_accepted": 0, "angle_from_the_leaving_atom": 91}, {"atoms": "In6–O9", "group": "OH₂", "length_ang": 2.247, "bond_order": 0.29, "charge": -0.72, "hydrogen_bonds_accepted": 0, "angle_from_the_leaving_atom": 89}, {"atoms": "In6–F10", "group": "F", "length_ang": 2.076, "bond_order": 0.4, "charge": -0.66, "hydrogen_bonds_accepted": 1, "angle_from_the_leaving_atom": 87}, {"atoms": "In6–O12", "group": "OH₂", "length_ang": 2.247, "bond_order": 0.3, "charge": -0.72, "hydrogen_bonds_accepted": 0, "angle_from_the_leaving_atom": 173}]}, {"point": "saddle 3", "what": "Between the two ends of its descents, In6–O5 breaks.", "unstable_mode_per_cm": "56i", "that_mode_mostly_changes": ["O5–In6"], "free_energy_at_25_C_kJ_per_mol": {"ωB97M-V": -71.8, "PBE0-D3(BJ)": -46.5, "r²SCAN-D4": -66.5, "LC-ωPBE-D3(BJ)": -55.2, "ωB97M-V in C-PCM": -88.5}, "energy_without_thermal_terms_by_ωB97M-V_kJ_per_mol": -156.1, "centre": "In6", "centre's_charge": 1.62, "centre's_neighbours": [{"atoms": "In6–O5", "group": "OH(Si), which leaves", "length_ang": 2.645, "bond_order": 0.14, "charge": -0.88, "hydrogen_bonds_accepted": 0}, {"atoms": "In6–O7", "group": "OH", "length_ang": 2.081, "bond_order": 0.5, "charge": -0.89, "hydrogen_bonds_accepted": 2, "angle_from_the_leaving_atom": 82}, {"atoms": "In6–O9", "group": "OH₂", "length_ang": 2.292, "bond_order": 0.28, "charge": -0.74, "hydrogen_bonds_accepted": 0, "angle_from_the_leaving_atom": 74}, {"atoms": "In6–F10", "group": "F", "length_ang": 2.028, "bond_order": 0.48, "charge": -0.7, "hydrogen_bonds_accepted": 0, "angle_from_the_leaving_atom": 89}, {"atoms": "In6–O11", "group": "OH₂", "length_ang": 2.332, "bond_order": 0.25, "charge": -0.71, "hydrogen_bonds_accepted": 0, "angle_from_the_leaving_atom": 140}, {"atoms": "In6–O12", "group": "OH₂", "length_ang": 2.337, "bond_order": 0.24, "charge": -0.71, "hydrogen_bonds_accepted": 0, "angle_from_the_leaving_atom": 67}, {"atoms": "In6–O14", "group": "OH₂", "length_ang": 2.326, "bond_order": 0.25, "charge": -0.71, "hydrogen_bonds_accepted": 0, "angle_from_the_leaving_atom": 147}], "other_imaginary_modes_counted_as_real_per_cm": ["32i"]}, {"point": "the products' complex", "molecules": "InH₉O₅F⁺ + SiH₄O₄ + 2 H₂O", "free_energy_at_25_C_kJ_per_mol": {"ωB97M-V": -100.2, "PBE0-D3(BJ)": -83.3, "r²SCAN-D4": -96.8, "LC-ωPBE-D3(BJ)": -88.1, "ωB97M-V in C-PCM": -108.8}, "energy_without_thermal_terms_by_ωB97M-V_kJ_per_mol": -182.8, "centre": "In6", "centre's_charge": 1.64, "centre's_neighbours": [{"atoms": "In6–O5", "group": "OH(Si), which leaves", "length_ang": 4.094, "bond_order": 0, "charge": -0.89, "hydrogen_bonds_accepted": 1}, {"atoms": "In6–O7", "group": "OH₂", "length_ang": 2.24, "bond_order": 0.3, "charge": -0.72, "hydrogen_bonds_accepted": 0}, {"atoms": "In6–O9", "group": "OH₂", "length_ang": 2.254, "bond_order": 0.29, "charge": -0.73, "hydrogen_bonds_accepted": 0}, {"atoms": "In6–F10", "group": "F", "length_ang": 2.089, "bond_order": 0.4, "charge": -0.67, "hydrogen_bonds_accepted": 1}, {"atoms": "In6–O11", "group": "OH", "length_ang": 2.085, "bond_order": 0.52, "charge": -0.92, "hydrogen_bonds_accepted": 1}, {"atoms": "In6–O12", "group": "OH₂", "length_ang": 2.227, "bond_order": 0.31, "charge": -0.74, "hydrogen_bonds_accepted": 0}, {"atoms": "In6–O14", "group": "OH₂", "length_ang": 2.25, "bond_order": 0.29, "charge": -0.72, "hydrogen_bonds_accepted": 0}]}], "barrier": {"at_25_C_kJ_per_mol": {"ωB97M-V": 38.8, "PBE0-D3(BJ)": 47.3, "r²SCAN-D4": 41.4, "LC-ωPBE-D3(BJ)": 44.6, "ωB97M-V in C-PCM": 35.9}, "range_over_the_methods_kJ_per_mol": 11.4, "that_range_as_percent_of_ωB97M-V's_barrier": 29, "by_ωB97M-V_it_runs": "from intermediate 1 to saddle 3", "its_parts_by_ωB97M-V_kJ_per_mol": {"energy_in_a_vacuum": 95.2, "the_continuum": -51.0, "zero_point_energy": -4.5, "thermal_enthalpy": 1.2, "minus_T_times_entropy": -2.1}, "the_same_rise_by_the_structures'_B3LYP-D4_kJ_per_mol": 49.6}, "rates": [{"celsius": 25, "barrier_by_ωB97M-V_kJ_per_mol": 38.8, "log10_of_the_rate_per_second_with_1_mol_per_L_of_etchant_with_its_parts_together": {"ωB97M-V": 6.0, "PBE0-D3(BJ)": 4.5, "r²SCAN-D4": 5.5, "LC-ωPBE-D3(BJ)": 5.0, "ωB97M-V in C-PCM": 6.5}}, {"celsius": 80, "barrier_by_ωB97M-V_kJ_per_mol": 38.4, "log10_of_the_rate_per_second_with_1_mol_per_L_of_etchant_with_its_parts_together": {"ωB97M-V": 7.2, "PBE0-D3(BJ)": 5.9, "r²SCAN-D4": 6.8, "LC-ωPBE-D3(BJ)": 6.3, "ωB97M-V in C-PCM": 7.6}}], "net_reaction": {"about": "That bond's reaction with the neutral reagent, between separate molecules in the continuum with no explicit water, each at 1 mol/L but for water, which is pure. Against eight measured equilibria, ωB97M-V's net reactions are 28 kJ/mol (109%) too favourable for the four in which HF replaces a borate's OH, and 6 (47%) off on average for the rest. Against the NBS tables (Wagman et al., J. Phys. Chem. Ref. Data 11, Suppl. 2, 1982), ωB97M-V in SMD hydrates a lone HF 14 kJ/mol (43%) too weakly, and a water 4 kJ/mol (16%) too strongly, which by itself makes the side with HF too high.", "smiles": "F + O[Si](O)(O)[O][In]([OH])([OH])<-[OH2] >> O[Si](O)(O)O + [OH][In]([OH])(<-[OH2])[F]", "free_energy_at_25_C_kJ_per_mol": {"ωB97M-V": -30.1, "PBE0-D3(BJ)": -27.6, "r²SCAN-D4": -31.3, "LC-ωPBE-D3(BJ)": -30.6, "CCSD(T)": -26.1, "ωB97M-V in C-PCM": -22.4}, "energy_without_thermal_terms_by_ωB97M-V_kJ_per_mol": -13.4}, "other_saddles_or_held_points": {"about": "These are the structures' own B3LYP-D4 energies, with no thermal terms, above the reactants' complex. None is on the paths above.", "list": [{"between": ["the products' complex", "intermediate 1"], "is_a_saddle": true, "energy_kJ_per_mol": 44.0, "changing_bonds_ang": ["O–In 2.98", "O–H 1.44", "O–H 1.06"]}]}, "starts_in_the_search": 11262, "series": ["M(OH)₂(H₂O)–OSi(OH)₃, in which what changes is the element M", "In(OH)₂(H₂O)–OSi(OH)₃ with each etchant"], "structures_ang": {"the separate cluster": ["O 2.637 -1.007 -1.370", "Si 1.755 -0.518 -0.073", "O 2.946 -0.268 1.030", "O 0.737 -1.738 0.425", "O 0.824 0.752 -0.333", "In -1.187 1.189 -0.263", "O -1.655 2.338 1.352", "O -1.777 -0.872 0.371", "O -1.898 1.380 -2.162", "H 2.163 -1.210 -2.189", "H 2.693 0.093 1.893", "H 1.091 -2.623 0.600", "H -2.436 2.879 1.154", "H -0.930 -1.384 0.488", "H -2.726 1.885 -2.152", "H -2.238 -0.895 1.228"], "the reactants' complex": ["O 1.679 1.401 -3.027", "Si 0.573 1.355 -1.808", "O 0.939 2.672 -0.863", "O -0.906 1.506 -2.485", "O 0.737 0.053 -0.883", "In -0.305 -0.926 0.642", "O -1.840 -1.646 -0.791", "O 2.559 -1.877 -1.399", "O -1.363 -2.155 2.195", "F -2.933 0.592 -1.155", "O -1.770 0.671 1.123", "O 0.935 -0.031 2.260", "O 0.185 2.472 1.744", "O 1.010 -2.687 0.554", "H 1.534 0.826 -3.793", "H 0.852 3.553 -1.258", "H -1.709 1.179 -1.987", "H -2.395 -0.825 -1.030", "H 3.456 -1.620 -1.136", "H -2.114 -1.690 2.603", "H -0.798 -2.443 2.933", "H 1.886 -0.208 2.166", "H -2.316 0.825 0.293", "H -1.284 1.501 1.350", "H 2.014 -1.050 -1.332", "H -2.452 -2.299 -0.414", "H 0.822 0.960 2.201", "H 0.247 3.285 2.268", "H 0.516 2.685 0.837", "H 1.690 -2.554 -0.179", "H 0.552 -3.526 0.373"], "saddle 1": ["O -0.216 -0.137 -2.962", "Si 0.345 -1.451 -2.163", "O -0.871 -2.558 -1.896", "O 1.429 -2.118 -3.210", "O 0.954 -1.105 -0.725", "In 0.544 0.305 0.717", "O 1.976 1.801 -0.268", "O -2.024 -2.323 0.564", "O -0.001 -1.395 2.136", "F -0.387 1.787 -1.208", "O -1.713 0.344 0.551", "O 0.135 1.923 2.133", "O -0.949 3.679 0.535", "O 2.435 -0.010 1.954", "H -0.337 0.666 -2.388", "H -1.374 -2.891 -2.654", "H 1.745 -3.014 -3.024", "H 1.321 2.101 -0.942", "H -1.683 -2.548 -0.336", "H -0.750 -1.901 1.728", "H -0.311 -1.108 3.010", "H 0.944 2.283 2.535", "H -2.058 -0.583 0.476", "H -1.882 0.801 -0.294", "H -2.796 -2.886 0.723", "H 2.691 1.364 -0.760", "H -0.307 2.686 1.633", "H -0.845 3.058 -0.231", "H -1.904 3.796 0.650", "H 3.243 0.376 1.577", "H 2.643 -0.942 2.135"], "intermediate 1": ["O -0.638 -0.865 2.657", "Si 0.693 -0.991 1.673", "O 0.919 -2.526 1.169", "O 2.050 -0.664 2.540", "O 0.448 0.051 0.466", "In -1.291 0.839 -0.484", "O -2.355 0.781 1.493", "O -0.630 2.942 -0.117", "O -0.269 1.001 -2.468", "F -3.026 1.538 -1.317", "O 1.877 2.408 0.517", "O -1.897 -1.252 -0.986", "O 0.252 -2.740 -1.481", "O 1.810 -0.521 -1.850", "H -0.739 -1.449 3.424", "H 0.663 -2.740 0.241", "H 2.057 0.130 3.095", "H -1.877 0.145 2.090", "H -1.134 3.390 0.583", "H -0.073 1.916 -2.727", "H 0.603 0.518 -2.438", "H 0.926 -2.118 -1.841", "H 1.538 1.484 0.585", "H -3.274 0.472 1.433", "H 2.175 2.639 1.410", "H -1.143 -1.852 -1.257", "H -2.566 -1.309 -1.687", "H 0.261 -3.530 -2.043", "H 0.328 2.932 0.179", "H 2.756 -0.332 -1.936", "H 1.555 -0.299 -0.922"], "saddle 2": ["O 2.148 0.732 -3.381", "Si 1.450 -0.321 -2.331", "O 0.139 -0.979 -3.055", "O 2.636 -1.411 -2.041", "O 0.984 0.378 -0.929", "In -0.740 -0.045 0.364", "O 0.256 0.896 1.979", "O 0.098 -2.035 0.988", "O -1.702 1.886 -0.254", "F -1.706 -1.014 -1.208", "O 2.761 -1.849 0.688", "O -2.575 -0.502 1.581", "O 2.435 1.015 0.882", "O -4.146 1.595 0.882", "H 1.569 1.354 -3.845", "H -0.651 -1.080 -2.465", "H 2.750 -1.687 -1.103", "H 0.230 0.338 2.771", "H 1.093 -2.048 0.910", "H -2.646 1.916 0.049", "H -1.716 2.018 -1.217", "H 1.846 0.762 -0.095", "H 3.373 -2.452 1.139", "H 1.553 1.033 1.525", "H 2.988 -0.950 0.996", "H -2.406 -0.548 2.537", "H -3.257 0.207 1.451", "H 2.820 1.905 0.834", "H -0.225 -2.779 0.453", "H -4.937 1.420 0.347", "H -4.422 2.246 1.548"], "intermediate 2": ["O 2.205 0.731 -3.422", "Si 1.481 -0.322 -2.406", "O 0.137 -0.915 -3.095", "O 2.627 -1.421 -2.062", "O 0.989 0.403 -0.985", "In -0.792 -0.050 0.388", "O 0.168 0.977 1.918", "O 0.121 -2.012 0.973", "O -1.829 1.779 -0.406", "F -1.640 -1.035 -1.230", "O 2.759 -1.794 0.630", "O -2.653 -0.596 1.523", "O 2.610 0.892 1.019", "O -4.244 1.476 0.791", "H 1.651 1.368 -3.898", "H -0.636 -1.050 -2.483", "H 2.742 -1.682 -1.114", "H -0.022 0.553 2.769", "H 1.117 -2.011 0.876", "H -1.388 2.606 -0.148", "H -2.747 1.825 -0.032", "H 1.719 0.707 -0.362", "H 3.393 -2.354 1.106", "H 1.761 1.012 1.549", "H 2.926 -0.863 0.915", "H -2.517 -0.652 2.484", "H -3.348 0.099 1.378", "H 3.170 1.667 1.174", "H -0.202 -2.763 0.449", "H -5.029 1.302 0.246", "H -4.528 2.123 1.457"], "saddle 3": ["O 1.977 -0.083 3.509", "Si 1.106 -0.537 2.205", "O -0.448 -0.808 2.613", "O 1.897 -1.853 1.653", "O 1.037 0.637 1.040", "In -0.858 0.783 -0.801", "O -1.554 -0.896 0.212", "O 0.319 -2.692 -0.416", "O 0.868 -0.394 -1.745", "F 0.059 2.423 -1.562", "O -2.974 1.706 -1.125", "O -1.240 2.189 1.026", "O 3.106 0.828 -0.687", "O -1.569 0.131 -2.917", "H 0.089 -3.579 -0.732", "H -1.041 -0.868 1.808", "H 1.444 -2.314 0.906", "H 3.920 0.337 -0.495", "H -3.637 1.123 -1.532", "H 1.744 -0.024 -1.484", "H 0.837 -1.317 -1.394", "H -0.533 -2.221 -0.204", "H 1.860 0.805 0.517", "H 1.719 0.717 3.989", "H -3.397 2.056 -0.323", "H -0.395 2.165 1.509", "H -1.896 1.825 1.644", "H 3.392 1.683 -1.047", "H -2.510 -1.003 0.092", "H -0.908 -0.469 -3.302", "H -2.413 -0.350 -2.955"], "the products' complex": ["O 3.233 3.795 1.923", "Si 2.299 2.602 1.311", "O 3.053 1.172 1.380", "O 1.949 3.108 -0.199", "O 0.898 2.407 2.188", "In 0.003 -0.534 -0.516", "O -2.084 -0.326 -1.302", "O -0.830 -3.946 -2.042", "O -0.853 -2.476 0.243", "F 0.479 1.309 -1.378", "O 1.932 -0.841 0.212", "O -0.742 0.359 1.383", "O -3.299 1.039 0.688", "O 0.310 -1.533 -2.508", "H 3.575 3.708 2.825", "H 2.615 0.360 0.943", "H 1.382 2.480 -0.721", "H -2.128 0.133 -2.157", "H -0.301 -4.758 -2.103", "H -0.892 -3.144 -0.490", "H -0.321 -2.878 0.950", "H -0.183 1.108 1.713", "H 1.962 -1.628 0.778", "H 0.322 3.183 2.286", "H -1.674 -4.151 -2.476", "H -2.654 0.193 -0.675", "H -1.664 0.702 1.289", "H -3.530 1.972 0.550", "H -4.059 0.648 1.147", "H 1.248 -1.605 -2.751", "H -0.045 -2.460 -2.491"]}, "run_times": ["search by a learned potential (OrbMol-v2) plus a model of solvation (31 atoms): 1,115 s on 32 vCPUs (AMD EPYC).", "convergence of saddles, with the descents to their ends, by B3LYP-D4 in C-PCM water, in PySCF, 7 runs (31 atoms): 472 to 1,195 s each on 16 vCPUs (AMD EPYC, Intel Xeon).", "relaxation of the lowest candidates by B3LYP-D4 in C-PCM water, in PySCF, 4 runs (31 atoms): 574 to 839 s each on 16 vCPUs (AMD EPYC, Intel Xeon).", "search by a learned potential (OrbMol-v2) plus a model of solvation, 5 runs (15 to 31 atoms): 213 to 1,437 s each on 16 vCPUs (AMD EPYC, Intel Xeon).", "vibrations by B3LYP-D4 in C-PCM water, in PySCF, 9 runs (31 atoms): 857 to 1,329 s each on 32 vCPUs (AMD EPYC, Intel Xeon).", "def2-TZVPD single points in PySCF, in four functionals in SMD water, and in ωB97M-V also in C-PCM and a vacuum, 10 runs (31 atoms): 775 to 1,253 s each on 8 vCPUs (AMD EPYC, Intel Xeon).", "relaxation of the lowest candidates by B3LYP-D4 in C-PCM water, in PySCF (16 atoms): 322 s on 8 vCPUs (AMD EPYC).", "vibrations by B3LYP-D4 in C-PCM water, in PySCF (16 atoms): 170 s on 16 vCPUs (AMD EPYC).", "relaxation of the lowest candidates by B3LYP-D4 in C-PCM water, in PySCF, 9 runs (2 to 15 atoms): 12 to 165 s each on 4 vCPUs (AMD EPYC, Intel Xeon).", "vibrations by B3LYP-D4 in C-PCM water, in PySCF, 4 runs (2 to 15 atoms): 7 to 311 s each on 4 vCPUs (AMD EPYC).", "search by a learned potential (OrbMol-v2) plus a model of solvation, 3 runs (2 to 9 atoms): 11 to 208 s each on 4 vCPUs (AMD EPYC).", "def2-TZVPD single points in PySCF, in four functionals in SMD water, and in ωB97M-V also in C-PCM and a vacuum, 5 runs (2 to 16 atoms): 11 to 382 s each on 4 vCPUs (AMD EPYC, Intel Xeon)."]}